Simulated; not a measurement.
{"formula": "K3LiSi4", "space_group": "Pnma", "property": "infrared spectrum", "method": {"name": "r²SCAN, from the harmonic vibrations at Γ and the Born charges", "program": "dft", "known_error": "In our tests of r²SCAN on 200 measured infrared and Raman lines of 41 crystals, half of the frequencies were within 1.6% and nine in ten within 7%, soft ones worst, but no intensity was compared with a measurement."}, "notes": ["By symmetry, the optical modes are 12Ag + 9B1g + 12B2g + 9B3g, seen in Raman spectra alone; 14B1u + 11B2u + 14B3u, seen in infrared spectra alone; and 12Au, seen in neither.", "Only a few kinds of bond are examined in naming a mode's motion, so it may also stretch others.", "The lines are at their harmonic, transverse frequencies. Stability away from Γ wasn't calculated. Intensities are areas, averaged over directions and for a mole of the formula as it's written. A relative one has the largest as 100, and is null where symmetry forbids the line. Brackets give the direction of the field that is absorbed. Only the main shares of the kinetic energy are given.", "The remaining notes are on the crystal's structure and ground state.", "The gap in r²SCAN is typically 20 to 30% too narrow, by our tests."], "values": {"infrared_active_lines": 39, "strongest_line_cm-1": 464, "its_intensity_km_per_mol": 390, "total_intensity_km_per_mol": 1438, "highest_polar_longitudinal_frequency_cm-1": 498, "lines": [{"frequency_cm-1": 28, "symmetry": "Au", "relative_intensity": null, "raman_active": false, "kinetic_energy": "K 53%, Si 43%"}, {"frequency_cm-1": 50, "symmetry": "B1u (∥ c)", "relative_intensity": 1, "raman_active": false, "kinetic_energy": "Si 49%, K 48%"}, {"frequency_cm-1": 55, "symmetry": "B1g", "relative_intensity": null, "raman_active": true, "kinetic_energy": "K 99%"}, {"frequency_cm-1": 57, "symmetry": "B3g", "relative_intensity": null, "raman_active": true, "kinetic_energy": "K 90%"}, {"frequency_cm-1": 58, "symmetry": "B2u (∥ b)", "relative_intensity": 20, "raman_active": false, "kinetic_energy": "K 79%, Si 20%"}, {"frequency_cm-1": 61, "symmetry": "Au", "relative_intensity": null, "raman_active": false, "kinetic_energy": "K 54%, Si 44%"}, {"frequency_cm-1": 63, "symmetry": "Ag", "relative_intensity": null, "raman_active": true, "kinetic_energy": "K 92%"}, {"frequency_cm-1": 65, "symmetry": "B2g", "relative_intensity": null, "raman_active": true, "kinetic_energy": "K 77%, Si 23%"}, {"frequency_cm-1": 68, "symmetry": "B3g", "relative_intensity": null, "raman_active": true, "kinetic_energy": "K 90%"}, {"frequency_cm-1": 71, "symmetry": "B2u (∥ b)", "relative_intensity": 8, "raman_active": false, "kinetic_energy": "K 56%, Si 40%"}, {"frequency_cm-1": 78, "symmetry": "Au", "relative_intensity": null, "raman_active": false, "kinetic_energy": "K 74%, Si 23%"}, {"frequency_cm-1": 80, "symmetry": "Ag", "relative_intensity": null, "raman_active": true, "kinetic_energy": "K 83%, Si 17%"}, {"frequency_cm-1": 81, "symmetry": "B1u (∥ c)", "relative_intensity": 3, "raman_active": false, "kinetic_energy": "K 68%, Si 29%"}, {"frequency_cm-1": 82, "symmetry": "B1g", "relative_intensity": null, "raman_active": true, "kinetic_energy": "K 93%"}, {"frequency_cm-1": 83, "symmetry": "Ag", "relative_intensity": null, "raman_active": true, "kinetic_energy": "K 55%, Si 45%"}, {"frequency_cm-1": 84, "symmetry": "B2g", "relative_intensity": null, "raman_active": true, "kinetic_energy": "K 85%"}, {"frequency_cm-1": 86, "symmetry": "B3u (∥ a)", "relative_intensity": 0, "raman_active": false, "kinetic_energy": "K 96%"}, {"frequency_cm-1": 87, "symmetry": "B1g", "relative_intensity": null, "raman_active": true, "kinetic_energy": "K 95%"}, {"frequency_cm-1": 88, "symmetry": "Ag", "relative_intensity": null, "raman_active": true, "kinetic_energy": "K 82%, Si 18%"}, {"frequency_cm-1": 89, "symmetry": "B3u (∥ a)", "relative_intensity": 2, "raman_active": false, "kinetic_energy": "K 85%"}, {"frequency_cm-1": 92, "symmetry": "Au", "relative_intensity": null, "raman_active": false, "kinetic_energy": "K 64%, Si 35%"}, {"frequency_cm-1": 92, "symmetry": "B2u (∥ b)", "relative_intensity": 2, "raman_active": false, "kinetic_energy": "K 97%"}, {"frequency_cm-1": 93, "symmetry": "B3u (∥ a)", "relative_intensity": 15, "raman_active": false, "kinetic_energy": "K 68%, Si 29%"}, {"frequency_cm-1": 94, "symmetry": "B1u (∥ c)", "relative_intensity": 5, "raman_active": false, "kinetic_energy": "K 81%, Si 16%"}, {"frequency_cm-1": 98, "symmetry": "B2g", "relative_intensity": null, "raman_active": true, "kinetic_energy": "K 67%, Si 33%"}, {"frequency_cm-1": 100, "symmetry": "B3g", "relative_intensity": null, "raman_active": true, "kinetic_energy": "K 52%, Si 48%"}, {"frequency_cm-1": 100, "symmetry": "B1g", "relative_intensity": null, "raman_active": true, "kinetic_energy": "K 52%, Si 48%"}, {"frequency_cm-1": 101, "symmetry": "Ag", "relative_intensity": null, "raman_active": true, "kinetic_energy": "Si 89%", "motion": "turns Si₄ groups"}, {"frequency_cm-1": 103, "symmetry": "Au", "relative_intensity": null, "raman_active": false, "kinetic_energy": "K 76%, Si 16%"}, {"frequency_cm-1": 103, "symmetry": "B1u (∥ c)", "relative_intensity": 3, "raman_active": false, "kinetic_energy": "K 82%, Si 17%"}, {"frequency_cm-1": 103, "symmetry": "B2g", "relative_intensity": null, "raman_active": true, "kinetic_energy": "K 75%, Si 25%"}, {"frequency_cm-1": 106, "symmetry": "B3u (∥ a)", "relative_intensity": 2, "raman_active": false, "kinetic_energy": "Si 63%, K 35%", "motion": "turns Si₄ groups"}, {"frequency_cm-1": 108, "symmetry": "B2u (∥ b)", "relative_intensity": 0, "raman_active": false, "kinetic_energy": "Si 69%, K 30%", "motion": "turns Si₄ groups"}, {"frequency_cm-1": 110, "symmetry": "B3g", "relative_intensity": null, "raman_active": true, "kinetic_energy": "K 81%, Si 19%"}, {"frequency_cm-1": 113, "symmetry": "B2g", "relative_intensity": null, "raman_active": true, "kinetic_energy": "Si 91%"}, {"frequency_cm-1": 116, "symmetry": "Ag", "relative_intensity": null, "raman_active": true, "kinetic_energy": "K 94%"}, {"frequency_cm-1": 116, "symmetry": "B3u (∥ a)", "relative_intensity": 12, "raman_active": false, "kinetic_energy": "Si 51%, K 47%"}, {"frequency_cm-1": 121, "symmetry": "B1u (∥ c)", "relative_intensity": 0, "raman_active": false, "kinetic_energy": "Si 71%, K 28%", "motion": "turns Si₄ groups"}, {"frequency_cm-1": 124, "symmetry": "B2g", "relative_intensity": null, "raman_active": true, "kinetic_energy": "K 85%, Si 15%"}, {"frequency_cm-1": 125, "symmetry": "B1g", "relative_intensity": null, "raman_active": true, "kinetic_energy": "Si 77%, K 23%", "motion": "shifts Si₄ groups"}, {"frequency_cm-1": 127, "symmetry": "B3u (∥ a)", "relative_intensity": 22, "raman_active": false, "kinetic_energy": "Si 73%, K 27%", "motion": "shifts Si₄ groups"}, {"frequency_cm-1": 127, "symmetry": "B2u (∥ b)", "relative_intensity": 3, "raman_active": false, "kinetic_energy": "Si 50%, K 38%"}, {"frequency_cm-1": 129, "symmetry": "Au", "relative_intensity": null, "raman_active": false, "kinetic_energy": "Si 65%, Li 21%", "motion": "turns Si₄ groups"}, {"frequency_cm-1": 129, "symmetry": "B1u (∥ c)", "relative_intensity": 0, "raman_active": false, "kinetic_energy": "K 67%, Si 29%"}, {"frequency_cm-1": 134, "symmetry": "B2g", "relative_intensity": null, "raman_active": true, "kinetic_energy": "Si 71%, K 29%"}, {"frequency_cm-1": 136, "symmetry": "B3g", "relative_intensity": null, "raman_active": true, "kinetic_energy": "Si 73%, K 27%"}, {"frequency_cm-1": 136, "symmetry": "B3u (∥ a)", "relative_intensity": 10, "raman_active": false, "kinetic_energy": "K 83%"}, {"frequency_cm-1": 137, "symmetry": "B2u (∥ b)", "relative_intensity": 14, "raman_active": false, "kinetic_energy": "Si 46%, K 44%"}, {"frequency_cm-1": 138, "symmetry": "B3g", "relative_intensity": null, "raman_active": true, "kinetic_energy": "K 56%, Si 44%"}, {"frequency_cm-1": 138, "symmetry": "B1g", "relative_intensity": null, "raman_active": true, "kinetic_energy": "Si 74%, K 26%", "motion": "turns Si₄ groups"}, {"frequency_cm-1": 140, "symmetry": "Ag", "relative_intensity": null, "raman_active": true, "kinetic_energy": "Si 81%, K 19%", "motion": "shifts Si₄ groups"}, {"frequency_cm-1": 143, "symmetry": "Au", "relative_intensity": null, "raman_active": false, "kinetic_energy": "K 51%, Si 48%"}, {"frequency_cm-1": 150, "symmetry": "Ag", "relative_intensity": null, "raman_active": true, "kinetic_energy": "K 62%, Si 38%"}, {"frequency_cm-1": 151, "symmetry": "B1u (∥ c)", "relative_intensity": 48, "raman_active": false, "kinetic_energy": "K 59%, Si 38%"}, {"frequency_cm-1": 155, "symmetry": "B3g", "relative_intensity": null, "raman_active": true, "kinetic_energy": "Si 96%", "motion": "turns Si₄ groups"}, {"frequency_cm-1": 158, "symmetry": "B2g", "relative_intensity": null, "raman_active": true, "kinetic_energy": "K 72%, Si 28%"}, {"frequency_cm-1": 160, "symmetry": "B1g", "relative_intensity": null, "raman_active": true, "kinetic_energy": "Si 90%", "motion": "turns Si₄ groups"}, {"frequency_cm-1": 168, "symmetry": "B2u (∥ b)", "relative_intensity": 12, "raman_active": false, "kinetic_energy": "Li 80%"}, {"frequency_cm-1": 171, "symmetry": "Au", "relative_intensity": null, "raman_active": false, "kinetic_energy": "Li 75%"}, {"frequency_cm-1": 178, "symmetry": "B3u (∥ a)", "relative_intensity": 0, "raman_active": false, "kinetic_energy": "Li 88%"}, {"frequency_cm-1": 180, "symmetry": "B1u (∥ c)", "relative_intensity": 4, "raman_active": false, "kinetic_energy": "Li 83%"}, {"frequency_cm-1": 254, "symmetry": "B3u (∥ a)", "relative_intensity": 0, "raman_active": false, "kinetic_energy": "Li 58%, Si 41%"}, {"frequency_cm-1": 256, "symmetry": "B1u (∥ c)", "relative_intensity": 0, "raman_active": false, "kinetic_energy": "Li 57%, Si 40%"}, {"frequency_cm-1": 259, "symmetry": "Au", "relative_intensity": null, "raman_active": false, "kinetic_energy": "Si 54%, Li 45%"}, {"frequency_cm-1": 260, "symmetry": "B2u (∥ b)", "relative_intensity": 9, "raman_active": false, "kinetic_energy": "Si 54%, Li 45%"}, {"frequency_cm-1": 297, "symmetry": "B1g", "relative_intensity": null, "raman_active": true, "kinetic_energy": "Si 99%", "motion": "stretches Si–Si antisymmetrically"}, {"frequency_cm-1": 297, "symmetry": "B3g", "relative_intensity": null, "raman_active": true, "kinetic_energy": "Si 100%", "motion": "stretches Si–Si antisymmetrically"}, {"frequency_cm-1": 308, "symmetry": "Ag", "relative_intensity": null, "raman_active": true, "kinetic_energy": "Si 100%", "motion": "stretches Si–Si antisymmetrically"}, {"frequency_cm-1": 308, "symmetry": "B2g", "relative_intensity": null, "raman_active": true, "kinetic_energy": "Si 99%", "motion": "stretches Si–Si antisymmetrically"}, {"frequency_cm-1": 318, "symmetry": "B2u (∥ b)", "relative_intensity": 0, "raman_active": false, "kinetic_energy": "Si 53%, Li 47%"}, {"frequency_cm-1": 320, "symmetry": "Au", "relative_intensity": null, "raman_active": false, "kinetic_energy": "Si 52%, Li 46%"}, {"frequency_cm-1": 330, "symmetry": "B1u (∥ c)", "relative_intensity": 0, "raman_active": false, "kinetic_energy": "Si 57%, Li 43%", "motion": "stretches Si–Si antisymmetrically"}, {"frequency_cm-1": 331, "symmetry": "B3u (∥ a)", "relative_intensity": 0, "raman_active": false, "kinetic_energy": "Si 58%, Li 42%", "motion": "stretches Si–Si antisymmetrically"}, {"frequency_cm-1": 353, "symmetry": "B2u (∥ b)", "relative_intensity": 22, "raman_active": false, "kinetic_energy": "Si 89%", "motion": "stretches Si–Si"}, {"frequency_cm-1": 354, "symmetry": "Au", "relative_intensity": null, "raman_active": false, "kinetic_energy": "Si 89%", "motion": "stretches Si–Si"}, {"frequency_cm-1": 361, "symmetry": "Ag", "relative_intensity": null, "raman_active": true, "kinetic_energy": "Si 100%", "motion": "stretches Si–Si"}, {"frequency_cm-1": 361, "symmetry": "B2g", "relative_intensity": null, "raman_active": true, "kinetic_energy": "Si 100%", "motion": "stretches Si–Si"}, {"frequency_cm-1": 363, "symmetry": "B1u (∥ c)", "relative_intensity": 3, "raman_active": false, "kinetic_energy": "Si 99%", "motion": "stretches Si–Si"}, {"frequency_cm-1": 363, "symmetry": "B3u (∥ a)", "relative_intensity": 1, "raman_active": false, "kinetic_energy": "Si 99%", "motion": "stretches Si–Si"}, {"frequency_cm-1": 368, "symmetry": "B1g", "relative_intensity": null, "raman_active": true, "kinetic_energy": "Si 100%", "motion": "stretches Si–Si"}, {"frequency_cm-1": 368, "symmetry": "B3g", "relative_intensity": null, "raman_active": true, "kinetic_energy": "Si 99%", "motion": "stretches Si–Si"}, {"frequency_cm-1": 372, "symmetry": "B1u (∥ c)", "relative_intensity": 2, "raman_active": false, "kinetic_energy": "Si 88%", "motion": "stretches Si–Si"}, {"frequency_cm-1": 374, "symmetry": "B3u (∥ a)", "relative_intensity": 15, "raman_active": false, "kinetic_energy": "Si 89%", "motion": "stretches Si–Si"}, {"frequency_cm-1": 385, "symmetry": "Ag", "relative_intensity": null, "raman_active": true, "kinetic_energy": "Si 100%", "motion": "stretches Si–Si"}, {"frequency_cm-1": 385, "symmetry": "B2g", "relative_intensity": null, "raman_active": true, "kinetic_energy": "Si 100%", "motion": "stretches Si–Si"}, {"frequency_cm-1": 464, "symmetry": "Au", "relative_intensity": null, "raman_active": false, "kinetic_energy": "Li 83%, Si 17%"}, {"frequency_cm-1": 464, "symmetry": "B2u (∥ b)", "relative_intensity": 100, "raman_active": false, "kinetic_energy": "Li 83%, Si 17%"}, {"frequency_cm-1": 471, "symmetry": "B1u (∥ c)", "relative_intensity": 1, "raman_active": false, "kinetic_energy": "Li 58%, Si 42%"}, {"frequency_cm-1": 472, "symmetry": "B3u (∥ a)", "relative_intensity": 17, "raman_active": false, "kinetic_energy": "Li 57%, Si 43%"}, {"frequency_cm-1": 489, "symmetry": "Ag", "relative_intensity": null, "raman_active": true, "kinetic_energy": "Si 100%", "motion": "stretches Si–Si symmetrically"}, {"frequency_cm-1": 490, "symmetry": "B2g", "relative_intensity": null, "raman_active": true, "kinetic_energy": "Si 100%", "motion": "stretches Si–Si symmetrically"}, {"frequency_cm-1": 497, "symmetry": "B1u (∥ c)", "relative_intensity": 0, "raman_active": false, "kinetic_energy": "Si 74%, Li 26%", "motion": "stretches Si–Si symmetrically"}, {"frequency_cm-1": 497, "symmetry": "B3u (∥ a)", "relative_intensity": 7, "raman_active": false, "kinetic_energy": "Si 72%, Li 28%", "motion": "stretches Si–Si symmetrically"}]}, "structure": {"cell": {"a": 7.636, "b": 9.715, "c": 12.281}, "sites": [["K", "4c", 0.1529, 0.25, 0.4006], ["K", "8d", 0.1559, 0.054, 0.6933], ["Li", "4a", 0, 0, 0], ["Si", "4c", 0.0124, 0.25, 0.916], ["Si", "4c", 0.1387, 0.25, 0.0982], ["Si", "8d", 0.2162, 0.6285, 0.4507]], "relaxed_in": "r²SCAN", "starting_structure": "a calculated one from the Materials Project"}, "ground_state": {"method": "r²SCAN", "program": "dft", "energy_above_hull_meV_per_atom": 4, "magnetic_order": "none"}, "notes_on_the_results": {"notes": ["The Born charges, as means over directions and each element's atoms, are 1.21 for K, 0.67 for Li and −1.07 for Si. A line's dipole needn't follow from the mean Born charges, since their principal values run from 0.90 to 1.53 for K, from −0.01 to 1.98 for Li and from −1.65 to −0.63 for Si."]}, "run_times": {"this_property": ["r²SCAN DFPT Γ-point phonons, permittivity and Born charges with their ground state (32 atoms, 24 k-points, further k-points of its own for the field's response): 3.2 min on 16 vCPUs (Intel Xeon).", "r²SCAN DFPT Γ-point phonons with their ground state (32 atoms, 72 k-points): 5.8 min on 16 vCPUs (Intel Xeon).", "Together these used 2.4 vCPU-hours."]}}